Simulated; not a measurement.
{"formula": "TiCr2", "space_group": "P6_3/mmc", "property": "the elastic constants, and the bulk, shear and Young's moduli", "method": {"name": "small strains, starting from the crystal as relaxed in r²SCAN", "program": "our DFT code", "run_in": "r²SCAN", "as_run": ["Our DFT code strained the relaxed crystal, in r²SCAN."], "in_general": "The cell is strained slightly along each independent direction, its atoms are relaxed, and the elastic constants are read from the stresses, in the ground state's own method and magnetic order. The moduli are Hill's means for a dense polycrystal at 0 K. They say how a perfect crystal gives at first, and nothing of when it yields or breaks. Our DFT code, VASP or ABINIT gives the forces and stresses, and our own scripts fit the constants to them. Outside our DFT code they also relax the atoms, and they correct VASP's stress for its cutoff."}, "notes": ["Our DFT code strained the relaxed crystal, in r²SCAN."], "structure": {"cell": {"a": 4.856, "c": 7.784}, "sites": [["Ti", "4f", "1/3", "2/3", 0.0604], ["Cr", "2a", 0, 0, 0], ["Cr", "6h", 0.8301, 0.6602, 0.25]], "relaxed_in": "r²SCAN", "starting_structure": "a measured one from the Crystallography Open Database"}, "values": {"bulk_modulus_in_GPa": 212, "shear_modulus_in_GPa": 74, "Young's_modulus_in_GPa": 199}, "notes_on_the_results": {"notes": ["Elastic constants in GPa (atoms relaxed under strains of about 2%, x along a and y in the plane of a and b): C₁₁ = 333, C₁₂ = 149, C₁₃ = 158, C₃₃ = 309, C₄₄ = 58.1.", "A polycrystal, by Hill's mean: bulk modulus 212 GPa, shear modulus 74.1 GPa, Young's modulus 199 GPa, Poisson's ratio 0.34."]}, "run_times": {"this_calculation": ["Our DFT code, r²SCAN relaxation in a fixed cell for the elastic constants, 4 runs (12 atoms, 1,764 k-points): from 17 s (3 steps) to 2.6 min (4 steps) on 16 vCPUs (AMD EPYC), summing to 5.8 min."]}}